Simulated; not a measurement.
{"formula": "Y6PdAu5", "space_group": "Cmmm", "property": "electric field gradients and quadrupole couplings", "method": {"name": "r²SCAN", "program": "dft", "known_error": "In our tests on 74 crystals, 83 quadrupole couplings of various elements lay typically 10% from the measured ones, and within 25% four times in five, though small ones can be far off."}, "notes": ["Spin–orbit coupling is left out, which can move the gradients at and beside Au. In our tests it moved some heavy elements' by next to nothing, and Bi's in Bi₂Se₃ by over half."], "caution": "Some of these results are doubtful; see the notes after them.", "structure": {"cell": {"a": 5.05, "b": 15.129, "c": 7.158}, "sites": [["Y", "4k", 0, 0, 0.2482], ["Y", "8n", 0, 0.3345, 0.2484], ["Pd", "2b", 0.5, 0, 0], ["Au", "2c", 0.5, 0, 0.5], ["Au", "4i", 0, 0.1642, 0], ["Au", "4j", 0, 0.1684, 0.5]], "relaxed_in": "r²SCAN", "starting_structure": "a calculated one from the Alexandria database"}, "values": {"sites": null}, "ground_state": {"method": "r²SCAN", "program": "dft", "energy_above_hull_meV_per_atom": 43, "magnetic_order": "none"}, "notes_on_the_results": {"notes": ["The gradients are for atoms at rest. Vzz is the tensor's principal value of largest size, in 10²¹ V/m², and η its asymmetry. C_Q is the size of eQVzz/h, for ¹⁹⁷Au, which has spin 3/2 and Q = +547 mb (Stone, IAEA, INDC(NDS)-0833, 2021). A site's number counts its element's sites in the structure's order. None is given as a value, since a gradient at Au didn't settle.", "At Au1, Vzz = +2.33 along b and η = 0.87, so ¹⁹⁷Au has C_Q = 30.9 MHz and its NQR line at 17.3 MHz. A coarser mesh of k-points changes it by 13%.", "The gradient at Au2 didn't settle, since its Vzz of about −0.62 changes by 0.28 on a coarser mesh of k-points.", "At Au3, Vzz = −0.50 along b and η = 0.26, so ¹⁹⁷Au has C_Q = 6.67 MHz and its NQR line at 3.37 MHz. A coarser mesh of k-points changes it by 19%.", "By Löwdin's projections, Au1's d orbitals hold 9.59 electrons, and dxy + dx²−y² − (dxz + dyz)/2 − dz² is 0.00, with z along the axis of Vzz; Au3's d orbitals hold 9.60 electrons, and dxy + dx²−y² − (dxz + dyz)/2 − dz² is 0.00, with z along the axis of Vzz. These counts move charge from anions to cations, so they compare only between sites with like neighbours, and to about 0.03 electron. A positive imbalance makes Vzz more positive, but uneven p orbitals, which aren't counted, often outweigh it.", "Vzz at other sites: Y1 −0.41, Y2 −0.53 (with η = 0.96, so of unsure sign), Pd −0.33. Vzz at Pd is unsure, since it changes much with the k-points.", "At another element's site that isn't called unsure, a coarser mesh of k-points may change the gradient by up to a quarter, or by 0.04 × 10²¹ V/m² where it is small."]}, "run_times": {"this_property": ["r²SCAN single point with electric field gradients, 2 runs (12 atoms, 800 eV cutoff): 28 s (320 k-points) and 39 s (648 k-points) on 16 vCPUs (AMD EPYC).", "r²SCAN single point (12 atoms, 320 k-points): 16 s on 16 vCPUs (AMD EPYC).", "Together these used 22 vCPU-minutes."]}}